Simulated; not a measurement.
{"formula": "TlFePuO6", "space_group": "P-31c", "property": "effective masses", "method": {"name": "r²SCAN without spin–orbit coupling or phonons, as the bare bands' conductivity masses, averaged over each edge's carriers at 300 K", "program": "The DFT code and BoltzTraP2 26.3.1"}, "notes": ["A carrier's mass is the harmonic mean over directions.", "The distance to the next band is the least at one k-point, among the states within 0.1 eV of the edge.", "The moments are held in their order, which a real crystal may have lost at 300 K. Another order, even of nearly the same energy, can halve or double a heavy mass.", "In reality an actinide's 5f bands are much changed by spin–orbit coupling and by correlation, which are left out, so the figures for any edge that is made of them are only a rough guide.", "Coordinates of k are in the reciprocal axes of the conventional cell.", "The remaining notes are on the crystal's structure and ground state.", "A partly filled 5f shell has several states in r²SCAN, and a calculation can end in one that is up to 0.1 eV per atom above the lowest, with another gap and another ranking of the magnetic orders.", "r²SCAN puts the filled 5f levels of plutonium too high and the empty ones too low, so the real gap may be much wider than r²SCAN's, as it was by 1.5 to 2 eV in our tests of three dioxides.", "The ground state's two gaps alone don't show whether spin–orbit coupling has inverted the bands.", "With spin–orbit coupling a gap in r²SCAN is usually too narrow, unless the bands are inverted, so it needn't be nearer the real one than the gap without.", "r²SCAN can choose the wrong magnetic order, or give one to a crystal that really has none."], "caution": "Some of these results are doubtful; see the notes after them.", "structure": {"cell": {"a": 5.335, "c": 9.455}, "sites": [["Tl", "2b", 0, 0, 0], ["Fe", "2c", "1/3", "2/3", 0.25], ["Pu", "2d", "2/3", "1/3", 0.25], ["O", "12i", 0.0078, 0.3591, 0.1356]], "relaxed_in": "r²SCAN", "starting_structure": "a calculated one from the Alexandria database"}, "values": {"electron_mass_mₑ": 5.8, "electron_masses_by_direction_mₑ": {"in the ab plane": 4.6, "along c": 12}, "electron_density_of_states_mass_mₑ": 7.5, "effective_density_of_conduction_states_at_300_K_per_cm3": 5.2e+20, "conduction_bottom_at": "near k = (0.66, −0.33, 0.21)", "distance_to_the_next_conduction_band_of_its_spin_eV": 0.01, "hole_mass_mₑ": 4.0, "hole_masses_by_direction_mₑ": {"in the ab plane": 2.8, "along c": 31}, "hole_density_of_states_mass_mₑ": 6.0, "effective_density_of_valence_states_at_300_K_per_cm3": 3.6e+20, "valence_top_at": "near k = (0.33, 0.33, 0.17)", "distance_to_the_next_valence_band_of_its_spin_eV": 0.52}, "ground_state": {"method": "r²SCAN", "program": "dft", "energy_above_hull_meV_per_atom": 124, "magnetic_order": "antiferromagnetic", "kind_of_order_is_decided_in_this_method": false}, "notes_on_the_results": {"notes": ["The gap of these bands, 0.55 eV, is well under HSE06's, 2.18, so their edges may be other states than the real ones, or have other shapes.", "The real crystal may be a metal, without these band edges.", "The remaining notes are on the crystal's structure and ground state.", "The ground state's moments on plutonium are the spins alone, without the orbital moments that spin–orbit coupling brings. The real moments on plutonium, and their order, may be quite different, or they may vanish.", "The magnetic order is undecided, since the lowest states are too close to rank with confidence.", "The gap depends on the order: in r²SCAN and on the same k-points, another state, with a net moment of 7.0 μB per formula unit, has a gap that is 0.09 eV narrower."], "on_the_method": {"known_error": "We have no test on magnets or on bands as narrow as its electrons' and holes', whose masses depend strongly on the functional, and whose real carriers often hop as small polarons."}}, "run_times": {"this_property": ["r²SCAN single point with band energies, 5 runs (18 atoms, 196 k-points, spin-polarised): from 27 s (bands at 2 k-points) to 2.3 min (bands at 320 k-points) on 16 vCPUs, summing to 6.0 min.", "BoltzTraP2, band interpolation and Boltzmann transport (18 atoms, 10 bands, 147 irreducible k-points): 6 s on 4 vCPUs (AMD EPYC).", "Together these used 96 vCPU-minutes."]}}